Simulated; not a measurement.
{"formula": "CuRhSe2", "space_group": "R-3m", "property": "Bader charges", "method": {"name": "r²SCAN, with Bader's analysis of the density", "program": "our DFT code", "known_error": "In our tests on over 100 crystals, our DFT code's and VASP's mean charges of an element differed by 0.01 e in the median, and by about 0.3 e at most, in perchlorates, where our DFT code's match a calculation with all the electrons."}, "notes": ["A Bader charge is not an oxidation state: in a salt it's usually smaller, and in an alloy it also counts how the atoms share the space.", "Our own script averages the atoms' charges, and gives any maximum of the density on a bond between two like atoms of a non-metal or metalloid to those atoms.", "The remaining notes are on the crystal's structure and ground state.", "r²SCAN puts Cu's and Ag's filled d levels too high, so such a compound's gap is typically 0.6 to 1.1 eV too narrow, and can close."], "values": {"mean_charges_e": {"Cu": 0.33, "Rh": 0.38, "Se": -0.35}, "mean_basin_volumes_Å3": {"Cu": 22.4, "Rh": 15.5, "Se": 23.2}}, "structure": {"cell": {"a": 3.723, "c": 21.084}, "sites": [["Cu", "3a", 0, 0, 0], ["Rh", "3b", 0, 0, 0.5], ["Se", "6c", 0, 0, 0.107]], "relaxed_in": "r²SCAN", "starting_structure": "a calculated one from the Alexandria database"}, "ground_state": {"method": "r²SCAN", "program": "our DFT code", "energy_above_hull_meV_per_atom": 119, "magnetic_order": "none"}, "run_times": {"this_property": ["Our DFT code, r²SCAN single point with Bader charges (4 atoms, 500 k-points): 11 s on 4 vCPUs (Intel Xeon)."]}}